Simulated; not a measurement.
{"formula": "K2LiTiAs2", "space_group": "Ibam", "property": "Bader charges", "method": {"name": "r²SCAN+rVV10, with Bader's analysis of the density", "program": "our DFT code", "known_error": "In our tests on over 100 crystals, our DFT code's and VASP's mean charges of an element differed by 0.01 e in the median, and by about 0.3 e at most, in perchlorates, where our DFT code's match a calculation with all the electrons."}, "notes": ["A Bader charge is not an oxidation state: in a salt it's usually smaller, and in an alloy it also counts how the atoms share the space.", "Our own script averages the atoms' charges, and gives any maximum of the density on a bond between two like atoms of a non-metal or metalloid to those atoms.", "The remaining notes are on the crystal's structure and ground state.", "Without a U, the gap in r²SCAN+rVV10 of a compound with moments on an open d shell can be several times too narrow.", "r²SCAN+rVV10 can choose the wrong magnetic order, or give one to a crystal that really has none."], "structure": {"cell": {"a": 6.416, "b": 14.919, "c": 6.313}, "sites": [["K", "8j", 0.2194, 0.1774, 0], ["Li", "4a", 0, 0, 0.25], ["Ti", "4b", 0.5, 0, 0.25], ["As", "8j", 0.2282, 0.4084, 0]], "relaxed_in": "r²SCAN+rVV10", "starting_structure": "a calculated one, made by putting other elements into a structure from the Materials Project or the Crystallography Open Database and relaxing it with the learned potential PET-OMat"}, "values": {"mean_charges_e": {"K": 0.74, "Li": 0.87, "Ti": 1.34, "As": -1.85}, "mean_basin_volumes_Å3": {"K": 23.0, "Li": 4.0, "Ti": 12.9, "As": 44.1}}, "ground_state": {"method": "r²SCAN+rVV10", "program": "our DFT code", "energy_above_hull_meV_per_atom": 0, "magnetic_order": "antiferromagnetic"}, "run_times": {"this_property": ["Our DFT code, r²SCAN+rVV10 single point with Bader charges (24 atoms, 64 k-points, spin-polarised): 75 s on 16 vCPUs (Intel Xeon)."]}}